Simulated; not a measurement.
{"molecule": "CuCl(NMe3)", "what": "How chloro(trimethylamine)copper ionises, takes up an electron and breaks into ions, in the gas", "formula": "C3H9ClCuN", "ligands": {"NMe3": "trimethylamine"}, "about": "Each species is calculated as one molecule in vacuum, in its lowest form found. Molecules are chosen to fill series, and some have never been made.", "series": ["The ions of MCl(NMe3), in the gas", "The ions of Cu(NMe3)X, in the gas", "The ions of CuClL (L neutral), in the gas", "Ions by the loss of Cl from MCl(NMe3), in the gas", "Ions by the loss of X from Cu(NMe3)X, in the gas", "Ions by the loss of Cl from CuClL (L neutral), in the gas", "Ions by the loss of NMe3 from MCl(NMe3), in the gas", "Ions by the loss of NMe3 from Cu(NMe3)X, in the gas", "Ions by the loss of L from CuClL (L neutral), in the gas"], "method": {"program": "PySCF 2.15.1, with density fitting. Our own code converges most of its orbitals, by direct minimisation, moves the atoms, and does some of its sums in a faster order.", "structures": "Relaxed in ωB97X-D3(BJ) and def2-TZVP (def2-SVP on C and H past 12 atoms), with core potentials beyond Kr, and with diffuse s and p functions for an anion. Differences of its forces gave the harmonic vibrations. Hirshfeld's charges and spins rest on spherical, spin-restricted Hartree–Fock atoms in their ground configurations, with fractional fillings.", "search": "A neutral's shapes, conformers and spins were searched with the learned potential OrbMol-v2, and then with DFT. Each ion was relaxed in its likely spins, first in def2-SVP, from the neutral's structure, from forms that the potential proposed and, with up to 8 atoms, from stretched and bent ones. It's the lowest form that any start reached, even if its bonds changed. Other isomers weren't searched for, and may lie lower. A second search for CuCl(NMe3)⁻ started with a neutral ligand pulled off. For CuCl(NMe3)⁺, a low form with other bonds that the search had passed over was then tried in ωB97M-V. Whatever its spin, such a further form is given only if, with the shared terms, it's over 0.05 eV below the first in ωB97M-V, and below it in another functional too.", "energies": "Differences of single points on those structures, with all electrons and scalar relativity (X2C), in x2c-TZVPPall with diffuse s, p and d functions (on H, x2c-TZVPall with a diffuse s). Each electronic state is the lowest found in ωB97X-D3(BJ), and the other methods start from it. Open shells are unrestricted, and so is a singlet where that was found to lower it. The main method is ωB97M-V, whose VV10 term is added after convergence, and B2GP-PLYP is a double hybrid. Each species has the spin that is lowest in ωB97M-V, unless all three other functionals put another lower. PBE0, and r²SCAN more so, tend to spread a hole or an extra electron too widely, which makes such ions too stable. An anion counts only if it holds its electron, in ωB97M-V and at its own structure, since the energy of one that doesn't depends on the basis.", "CCSD(T)": "On BHandHLYP's determinant of the same state, in x2c-QZVPPall with diffuse s to f functions (on H, x2c-TZVPPall with diffuse s and p). The empty orbitals are cut to the natural ones with fillings over about 10⁻⁴, and MP2 adds the rest. The valence is correlated, with the outer core of groups 1 to 12 and the filled d shell of groups 13 and 14. It isn't extrapolated to a complete basis.", "shared_terms": "Every method's value includes the same spin–orbit shift, from two-component X2C with Boettger's screening, in a split-valence basis, with 30% exact and 70% non-collinear Slater exchange, whose spin part is scaled where a transition metal's spin would otherwise change. In tests that scaling itself lowered a state by up to 0.14 eV (2% of an ionisation energy), and which states had it isn't recorded. The shift can also miss much of a degenerate level's lowering, which matters most in small radicals of heavy metals. Adiabatic values and thresholds are for 0 K, with the same unscaled zero-point energies. Vertical ones have none. An affinity is positive where the anion lies below the neutral.", "neutrals_whose_search_was_refined_in_PBE0-D3(BJ)_in_dft": ["CuCl(NMe3)", "CuCl", "NMe3"]}, "checks_against_measurements": ["On 24 measured vertical ionisation energies of transition metals' compounds (d⁰ and d¹⁰ halides and oxides, metallocenes and two carbonyls), ωB97M-V is off by a mean of 0.22 eV (2.3%), which passes the limit of 5% that was set beforehand, as do its trends. It had no case like this one, so this counts as unchecked.", "On 23 measured adiabatic ionisation energies of transition metals' compounds (small oxides, carbonyls, Cp compounds and three monofluorides), ωB97M-V is off by a mean of 0.22 eV (2.9%), which passes the limit of 5% that was set beforehand, as do its trends. It had no case like this one, so this counts as unchecked.", "On 36 measured adiabatic electron affinities of transition metals' compounds (mostly oxides and carbonyls, with only two halides), ωB97M-V is off by a mean of 0.20 eV (9.8%), which passes the limit of 12% that was set beforehand, as do its trends. It had no case like this one, so this counts as unchecked.", "On 14 measured vertical detachment energies (two thirds of them of metal halides' closed-shell anions), ωB97M-V is off by a mean of 0.13 eV (2.7%), but that is too few to judge. It gave no value for 1 more. Its mean signed error is -2.0%, and its largest is 0.22 eV. Its differences between related molecules are 17% off, and 5 of the 5 that are clearly not zero have the right sign. The other methods' mean errors are PBE0-D3(BJ) 11.1% on 14, r²SCAN-D4 15.0% on 14, B2GP-PLYP-D3(BJ) 5.4% on 14, CCSD(T) 1.2% on 14.", "On 16 measured thresholds of dissociative ionisation (of halomethanes, three hydrides and three carbonyls), ωB97M-V is off by a mean of 0.25 eV (2.1%), which passes the limit of 3% that was set beforehand, as do its trends. It had no case like this one, so this counts as unchecked.", "Vertical affinities and the other thresholds have no check of their own."], "check_of_the_search": "120 of these molecules, of up to 25 atoms, were drawn at random and calculated again from other starts, with twice the search. Of 63 main-group ones, 59 kept their ionisation energies and adiabatic affinity within 0.05 eV (about 0.5% of an ionisation energy), and in 1 a value changed by over 0.2 eV or only one search found the ion. Of 57 with a transition metal, 54 kept their ionisation energies and adiabatic affinity within 0.05 eV (about 0.5% of an ionisation energy), and in none a value changed by over 0.2 eV or only one search found the ion.", "check_in_a_second_code": "Psi4 1.11 repeated ωB97M-V's single points for 56 small molecules drawn at random, from its own first guess and with no search for the electronic state. Of 99 adiabatic ionisation energies and affinities, 88 agree within 0.02 eV (about 0.2% of an ionisation energy, or 1% of an affinity), and 9 differ by over 0.1 eV. In 8 of those Psi4's total energies are the higher, as they would be if it stopped in a higher state. The median difference is 0.3 meV. ", "doubts": ["Some of these results are doubtful; see the notes after them."], "ionisation": {"vertical_ionisation_energy": {"eV": {"ωB97M-V": 8.62, "PBE0-D3(BJ)": 8.44, "r²SCAN-D4": 8.36, "B2GP-PLYP-D3(BJ)": 9.22, "CCSD(T)": 8.82}, "agreement": "They agree on its sign, and span 0.86 eV (10% of ωB97M-V's).", "of_which_eV": {"spin–orbit": -0.06}}, "adiabatic_ionisation_energy": {"eV": {"ωB97M-V": 8.52, "PBE0-D3(BJ)": 8.3, "r²SCAN-D4": 8.17, "B2GP-PLYP-D3(BJ)": 9.28, "CCSD(T)": 8.78}, "agreement": "They agree on its sign, and span 1.11 eV (13% of ωB97M-V's).", "of_which_eV": {"zero-point": -0.01, "spin–orbit": -0.01}}, "the_ion's_relaxation_from_the_neutral's_structure_in_ωB97M-V_eV": -0.13, "the_orbital_that_is_emptied_in_ωB97M-V": {"percent_on": {"Cu 3d": 64, "Cu 4s": 19, "Cl 3p": 8, "N 2p": 5}, "rms_radius_Å": 1.3, "without_that_electron_it_is_a": "doublet"}}, "attachment": {"adiabatic_electron_affinity": {"the_ion_is": "loosely held pieces", "eV": {"ωB97M-V": -0.34, "PBE0-D3(BJ)": -0.26, "r²SCAN-D4": -0.32, "B2GP-PLYP-D3(BJ)": -0.51, "CCSD(T)": -0.62}, "agreement": "They agree on its sign, and span 0.36 eV (106% of ωB97M-V's).", "of_which_eV": {"zero-point": 0.08, "spin–orbit": 0.0}}, "anion's_vertical_detachment_energy": {"the_ion_is": "loosely held pieces", "eV": {"ωB97M-V": 1.55, "PBE0-D3(BJ)": 1.66, "r²SCAN-D4": 1.85, "B2GP-PLYP-D3(BJ)": 1.6, "CCSD(T)": 1.62}, "agreement": "They agree on its sign, and span 0.30 eV (19% of ωB97M-V's).", "of_which_eV": {"spin–orbit": 0.0}}, "the_extra_electron's_orbital_in_the_relaxed_anion_in_ωB97M-V": {"percent_on": {"Cu 4s": 73, "Cl 3p": 9, "beyond the free atoms' filled and partly filled shells": 13}, "rms_radius_Å": 2.2, "without_that_electron_it_is_a": "singlet"}, "notes": ["At the neutral's structure, CuCl(NMe3)⁻ isn't bound in these calculations, so no vertical affinity is given.", "CuCl(NMe3)⁻ has 1 stretched or broken Cu–N bond (4.90 Å). Without the long bond, its pieces are CuCl (Hirshfeld charge -0.89) and C3H9N (Hirshfeld charge -0.11).", "A spectrum is unlikely to show the adiabatic value, since that form is so unlike the neutral, and a barrier may lie between them.", "In ωB97M-V the anion lies above the neutral and a free electron, so it's at best metastable.", "With its dipole of 8.8 D in ωB97M-V, the neutral probably does hold an electron at its own structure, in a diffuse orbital, by up to a few tenths of an eV."]}, "breaking": {"a_threshold_is": "The least energy that an electron has to bring, for two parts at rest in their lowest forms. An ion can appear later than that, since no barrier or rate of breaking is calculated, and attachment happens only at the molecule's resonances, which aren't calculated either. A negative threshold means that the step gives out energy. To break a bond into neutrals or an ion pair, an electron usually has to excite the molecule first, which can take several eV more than the energy given. Only the breaks that are listed were calculated, and another, such as one within a ligand or the loss of H2 or HX, may need less.", "breaks": [{"parts": [{"species": "Cu(NMe3)", "name": "(trimethylamine)copper", "spins": {"Cu(NMe3)": "doublet", "Cu(NMe3)⁺": "singlet", "Cu(NMe3)⁻": "singlet"}, "in_ωB97M-V_eV": {"adiabatic ionisation energy": 5.47, "adiabatic electron affinity, to Cu(NMe3)⁻ (as loosely held pieces)": 0.67}, "notes": ["Cu(NMe3)⁻ has 1 stretched or broken Cu–N bond (4.71 Å). Without the long bond, its pieces are Cu (Hirshfeld charge -0.87) and C3H9N (Hirshfeld charge -0.12).", "In the search's def2-SVP, the lowest form with the neutral's bonds is a singlet 0.2 eV higher, which may not be a minimum."]}, {"species": "Cl", "name": "chlorine atom", "spins": {"Cl": "doublet", "Cl⁺": "triplet", "Cl⁻": "singlet"}, "in_ωB97M-V_eV": {"adiabatic ionisation energy": 12.99, "adiabatic electron affinity": 3.59}}], "thresholds": [{"bond dissociation energy at 0 K": "CuCl(NMe3) → Cu(NMe3) + Cl", "eV": {"ωB97M-V": 5.03, "PBE0-D3(BJ)": 4.91, "r²SCAN-D4": 5.03, "B2GP-PLYP-D3(BJ)": 5.03, "CCSD(T)": 5.1}, "agreement": "They agree on its sign, and span 0.19 eV (4% of ωB97M-V's).", "of_which_eV": {"zero-point": -0.06, "spin–orbit": -0.04}}, {"dissociative ionisation": "e⁻ + CuCl(NMe3) → Cu(NMe3)⁺ + Cl + 2 e⁻", "eV": {"ωB97M-V": 10.5, "PBE0-D3(BJ)": 10.52, "r²SCAN-D4": 10.83, "B2GP-PLYP-D3(BJ)": 10.54, "CCSD(T)": 10.59}, "agreement": "They agree on its sign, and span 0.33 eV (3% of ωB97M-V's).", "of_which_eV": {"zero-point": -0.03, "spin–orbit": -0.04}, "dissociation_energy_of_CuCl(NMe3)⁺_into_these_in_ωB97M-V_eV": 1.98}, {"dissociative ionisation": "e⁻ + CuCl(NMe3) → Cu(NMe3) + Cl⁺ + 2 e⁻", "eV": {"ωB97M-V": 18.02, "PBE0-D3(BJ)": 17.89, "r²SCAN-D4": 18.06, "B2GP-PLYP-D3(BJ)": 17.92, "CCSD(T)": 18.0}, "agreement": "They agree on its sign, and span 0.17 eV (1% of ωB97M-V's).", "of_which_eV": {"zero-point": -0.06, "spin–orbit": -0.01}, "dissociation_energy_of_CuCl(NMe3)⁺_into_these_in_ωB97M-V_eV": 9.5}, {"dissociative attachment": "e⁻ + CuCl(NMe3) → Cu(NMe3)⁻ (as loosely held pieces) + Cl", "eV": {"ωB97M-V": 4.37, "PBE0-D3(BJ)": 4.22, "r²SCAN-D4": 4.44, "B2GP-PLYP-D3(BJ)": 4.46, "CCSD(T)": 4.51}, "agreement": "They agree on its sign, and span 0.29 eV (7% of ωB97M-V's).", "of_which_eV": {"zero-point": -0.1, "spin–orbit": -0.04}, "dissociation_energy_of_CuCl(NMe3)⁻_into_these_in_ωB97M-V_eV": 4.03}, {"dissociative attachment": "e⁻ + CuCl(NMe3) → Cu(NMe3) + Cl⁻", "eV": {"ωB97M-V": 1.45, "PBE0-D3(BJ)": 1.4, "r²SCAN-D4": 1.46, "B2GP-PLYP-D3(BJ)": 1.52, "CCSD(T)": 1.58}, "agreement": "They agree on its sign, and span 0.18 eV (12% of ωB97M-V's).", "of_which_eV": {"zero-point": -0.06, "spin–orbit": 0.0}, "dissociation_energy_of_CuCl(NMe3)⁻_into_these_in_ωB97M-V_eV": 1.11}, {"ion pair": "e⁻ + CuCl(NMe3) → Cu(NMe3)⁺ + Cl⁻ + e⁻", "eV": {"ωB97M-V": 6.91, "PBE0-D3(BJ)": 7.0, "r²SCAN-D4": 7.26, "B2GP-PLYP-D3(BJ)": 7.03, "CCSD(T)": 7.07}, "agreement": "They agree on its sign, and span 0.35 eV (5% of ωB97M-V's).", "of_which_eV": {"zero-point": -0.03, "spin–orbit": 0.0}}]}, {"parts": [{"species": "CuCl", "name": "copper monochloride", "spins": {"CuCl": "singlet", "CuCl⁺": "doublet", "CuCl⁻": "doublet"}, "in_ωB97M-V_eV": {"adiabatic ionisation energy": 10.04, "adiabatic electron affinity": 1.28}}, {"species": "NMe3", "name": "trimethylamine", "spins": {"NMe3": "singlet", "NMe3⁺": "doublet"}, "in_ωB97M-V_eV": {"adiabatic ionisation energy": 7.72}, "notes": ["No form of NMe3⁻ was found that holds its electron and lies less than 1 eV above NMe3, in ωB97X-D3(BJ) and without zero-point energy."]}], "thresholds": [{"bond dissociation energy at 0 K": "CuCl(NMe3) → CuCl + NMe3", "eV": {"ωB97M-V": 1.82, "PBE0-D3(BJ)": 1.85, "r²SCAN-D4": 2.1, "B2GP-PLYP-D3(BJ)": 2.03, "CCSD(T)": 2.2}, "agreement": "They agree on its sign, and span 0.38 eV (21% of ωB97M-V's).", "of_which_eV": {"zero-point": -0.08, "spin–orbit": 0.0}}, {"dissociative ionisation": "e⁻ + CuCl(NMe3) → CuCl⁺ + NMe3 + 2 e⁻", "eV": {"ωB97M-V": 11.87, "PBE0-D3(BJ)": 11.8, "r²SCAN-D4": 11.92, "B2GP-PLYP-D3(BJ)": 12.15, "CCSD(T)": 12.34}, "agreement": "They agree on its sign, and span 0.54 eV (5% of ωB97M-V's).", "of_which_eV": {"zero-point": -0.09, "spin–orbit": -0.05}, "dissociation_energy_of_CuCl(NMe3)⁺_into_these_in_ωB97M-V_eV": 3.34}, {"dissociative ionisation": "e⁻ + CuCl(NMe3) → CuCl + NMe3⁺ + 2 e⁻", "eV": {"ωB97M-V": 9.55, "PBE0-D3(BJ)": 9.42, "r²SCAN-D4": 9.56, "B2GP-PLYP-D3(BJ)": 9.73, "CCSD(T)": 10.02}, "agreement": "They agree on its sign, and span 0.60 eV (6% of ωB97M-V's).", "of_which_eV": {"zero-point": -0.13, "spin–orbit": 0.0}, "dissociation_energy_of_CuCl(NMe3)⁺_into_these_in_ωB97M-V_eV": 1.02}, {"dissociative attachment": "e⁻ + CuCl(NMe3) → CuCl⁻ + NMe3", "eV": {"ωB97M-V": 0.54, "PBE0-D3(BJ)": 0.46, "r²SCAN-D4": 0.53, "B2GP-PLYP-D3(BJ)": 0.7, "CCSD(T)": 0.87}, "agreement": "They agree on its sign, and span 0.41 eV (76% of ωB97M-V's).", "of_which_eV": {"zero-point": -0.09, "spin–orbit": 0.0}, "dissociation_energy_of_CuCl(NMe3)⁻_into_these_in_ωB97M-V_eV": 0.2}, {"ion pair": "e⁻ + CuCl(NMe3) → CuCl⁻ + NMe3⁺ + e⁻", "eV": {"ωB97M-V": 8.27, "PBE0-D3(BJ)": 8.02, "r²SCAN-D4": 8.0, "B2GP-PLYP-D3(BJ)": 8.4, "CCSD(T)": 8.69}, "agreement": "They agree on its sign, and span 0.69 eV (8% of ωB97M-V's).", "of_which_eV": {"zero-point": -0.14, "spin–orbit": 0.0}}]}], "notes": ["In ωB97M-V the lowest dissociative ionisation here is e⁻ + CuCl(NMe3) → CuCl + NMe3⁺ + 2 e⁻, at 9.55 eV. It's the lowest in the other methods too.", "In ωB97M-V the lowest dissociative attachment here is e⁻ + CuCl(NMe3) → CuCl⁻ + NMe3, at 0.54 eV. It's the lowest in the other methods too."]}, "structures": [{"species": "CuCl(NMe3)", "spin": "singlet", "in_ωB97X-D3(BJ)": {"parts": [{"part": "Cu", "count": 1, "Hirshfeld_charge_e": 0.24}, {"part": "Cl", "count": 1, "distances_Å": {"Cu–Cl": 2.09}, "Hirshfeld_charge_e": -0.48}, {"part": "NMe3", "count": 1, "distances_Å": {"Cu–N": 1.965}, "Hirshfeld_charge_e": 0.24}], "angles_degrees": {"Cl–Cu–N": [180]}, "zero_point_energy_eV": 3.404, "atoms_Å": "Cu 0.000 0.000 0.000; Cl 0.629 -1.831 0.790; C 0.595 2.495 -1.167; N -0.588 1.720 -0.746; C -1.333 2.469 0.285; C -1.461 1.471 -1.909; H 0.293 3.470 -1.593; H 1.250 2.667 -0.302; H 1.155 1.929 -1.924; H -1.675 3.444 -0.111; H -2.206 1.885 0.606; H -0.686 2.641 1.156; H -2.335 0.884 -1.595; H -1.806 2.426 -2.351; H -0.909 0.902 -2.669"}}, {"species": "CuCl(NMe3)⁺", "spin": "doublet", "⟨S²⟩_in_ωB97M-V": 0.76, "starts_relaxed": {"by the learned potential": 22, "by DFT": 3}, "in_ωB97X-D3(BJ)": {"parts": [{"part": "Cu", "count": 1, "Hirshfeld_charge_e": 0.66, "Hirshfeld_spin": 0.54}, {"part": "Cl", "count": 1, "distances_Å": {"Cu–Cl": 2.044}, "Hirshfeld_charge_e": -0.13, "Hirshfeld_spin": 0.35}, {"part": "NMe3", "count": 1, "distances_Å": {"Cu–N": 1.917}, "Hirshfeld_charge_e": 0.47, "Hirshfeld_spin": 0.11}], "angles_degrees": {"Cl–Cu–N": [149]}, "zero_point_energy_eV": 3.399, "atoms_Å": "Cu 0.000 0.000 0.000; Cl 0.459 1.979 -0.226; C -0.599 -2.653 0.266; N -0.484 -1.459 1.145; C -1.785 -1.161 1.800; C 0.580 -1.658 2.165; H -0.877 -3.536 0.865; H 0.365 -2.852 -0.224; H -1.379 -2.487 -0.493; H -2.080 -2.008 2.441; H -2.559 -1.001 1.037; H -1.685 -0.258 2.418; H 0.321 -2.512 2.810; H 0.670 -0.753 2.781; H 1.539 -1.861 1.668"}}, {"species": "CuCl(NMe3)⁻", "spin": "doublet", "⟨S²⟩_in_ωB97M-V": 0.75, "starts_relaxed": {"by the learned potential": 18, "by DFT": 5}, "in_ωB97X-D3(BJ)": {"parts": [{"part": "Cu", "count": 1, "Hirshfeld_charge_e": -0.35, "Hirshfeld_spin": 0.91}, {"part": "Cl", "count": 1, "distances_Å": {"Cu–Cl": 2.221}, "Hirshfeld_charge_e": -0.53, "Hirshfeld_spin": 0.06}, {"part": "NMe3", "count": 1, "distances_Å": {"Cu–N": 4.9}, "Hirshfeld_charge_e": -0.11, "Hirshfeld_spin": 0.03}], "angles_degrees": {"Cl–Cu–N": [59]}, "zero_point_energy_eV": 3.329, "atoms_Å": "Cu 0.000 0.000 0.000; Cl -0.455 -1.057 -1.900; C -0.677 1.935 -4.435; N -1.937 2.360 -3.833; C -2.917 1.281 -3.890; C -1.723 2.779 -2.451; H -0.227 1.067 -3.912; H -0.847 1.661 -5.490; H 0.042 2.771 -4.414; H -2.590 0.379 -3.336; H -3.873 1.629 -3.464; H -3.097 1.002 -4.942; H -2.674 3.129 -2.019; H -1.327 1.965 -1.811; H -1.008 3.617 -2.425"}}], "notes_on_the_results": {"doubts": ["ωB97M-V is 0.47 eV from CCSD(T) for e⁻ + CuCl(NMe3) → CuCl + NMe3⁺ + 2 e⁻ (and over 0.35 eV for 3 more thresholds), so the main value is unsure.", "The double hybrid lies 0.76 eV outside the other functionals' range for the adiabatic ionisation energy (and over 0.6 eV for the vertical ionisation energy). Either side may be wrong, as where one determinant describes a species badly."]}, "run_times": ["ωB97X-D3(BJ) relaxations of a neutral species, with its vibrations, and its single points in four functionals and with spin–orbit coupling, and its ions at that structure, its Hartree–Fock orbitals and its dipole in small fields, in PySCF (15 atoms): 629 s on 8 vCPUs (AMD EPYC).", "CCSD(T) in a quadruple-zeta basis, in PySCF, 5 runs (15 atoms): 564 to 7,277 s each on 32 vCPUs (AMD EPYC, Intel Xeon).", "search over the ions' shapes, conformers and spins, with the learned potential OrbMol-v2, 3 runs (13 to 15 atoms): 26 to 46 s each on 4 vCPUs (AMD EPYC, Intel Xeon).", "ωB97X-D3(BJ) relaxations of a cation, with its vibrations, and its single points in four functionals and with spin–orbit coupling, in PySCF (15 atoms): 733 s on 8 vCPUs (AMD EPYC).", "ωB97X-D3(BJ) relaxations of an anion, with its vibrations, and its single points in four functionals and with spin–orbit coupling, in PySCF (15 atoms): 716 s on 8 vCPUs (AMD EPYC).", "ωB97X-D3(BJ) relaxations of an anion, with its vibrations, and its single points in four functionals and with spin–orbit coupling, in PySCF (15 atoms): 668 s on 16 vCPUs (Intel Xeon).", "ωB97X-D3(BJ) relaxations of a cation, with a single point in ωB97M-V, in PySCF (15 atoms): 175 s on 4 vCPUs (Intel Xeon).", "search over shapes, conformers and spins, with the learned potential OrbMol-v2 (14 atoms): 22 s on 4 vCPUs (Intel Xeon).", "ωB97X-D3(BJ) relaxations of a neutral species, with its vibrations, and its single points in four functionals and with spin–orbit coupling, and its ions at that structure, its Hartree–Fock orbitals and its dipole in small fields, in PySCF, 4 runs (1 to 14 atoms): 20 to 974 s each on 4 vCPUs (AMD EPYC).", "CCSD(T) in a quadruple-zeta basis, in PySCF, 6 runs (14 atoms): 414 to 3,460 s each on 16 vCPUs (AMD EPYC, Intel Xeon).", "ωB97X-D3(BJ) relaxations of a cation, with its vibrations, and its single points in four functionals and with spin–orbit coupling, in PySCF, 4 runs (1 to 14 atoms): 14 to 409 s each on 4 vCPUs (AMD EPYC).", "ωB97X-D3(BJ) relaxations of an anion, with its vibrations, and its single points in four functionals and with spin–orbit coupling, in PySCF, 3 runs (1 to 14 atoms): 13 to 696 s each on 4 vCPUs (AMD EPYC).", "CCSD(T) in a quadruple-zeta basis, in PySCF, 3 runs (1 atoms): 6 to 10 s each on 4 vCPUs (AMD EPYC).", "CCSD(T) in a quadruple-zeta basis, in PySCF, 5 runs (2 to 13 atoms): 75 to 281 s each on 8 vCPUs (AMD EPYC, Intel Xeon).", "ωB97X-D3(BJ) relaxations of an anion, in PySCF (13 atoms): 129 s on 4 vCPUs (AMD EPYC)."]}